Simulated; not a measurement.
{"fragment": "AlHCl2", "formula": "AlHCl2", "face": "RuAl(100)", "about": "Part of a network of reactions for the thermal atomic layer deposition of RuAl on itself. The slab was cut from the crystal at rev-vdW-DF2's lattice (a = 2.993 Å), and is 8.8 Å thick, with its lowest 57% of atoms held and Al outermost. In rev-vdW-DF2 it had the lowest surface energy of 8 endings of 5 low-index faces that aren't polar, each in its smallest cell, at chemical potentials midway between those of the film's equilibria with its two neighbouring solids. In rev-vdW-DF2's tests of this slab with Cl, CO and an adatom, a finer k-mesh than the energies' moved an energy of adsorption by up to 0.02 eV (0.9%), a wider cell (where the site was the same) by 0.02 eV (0.9%), and more held layers by 0.02 eV (1.2%), where the percentages are of those energies' mean size.", "method": "Plane-wave PAW DFT. rev-vdW-DF2 made the structures and vibrations, from starts that learned potentials proposed, and r²SCAN+rVV10, optB88-vdW and RPBE are single points on those structures. optB88-vdW is close kin to rev-vdW-DF2, so their agreement shows little, and RPBE has no dispersion, so it binds large fragments too weakly. A star marks what is adsorbed. Each fragment is alone in its cell on a clean face, where a film that grows is crowded and rough. Energies are electronic, with no zero-point energy unless they say so. The slab is Al48Ru36, with its lowest 48 atoms held, in a cell of 1.07 nm² by 25 Å, with a dipole correction. Its k-mesh is 2×2 shifted for structures and 3×3 for energies, which are extrapolated from a Gaussian smearing of 0.2 eV. Each energy had a search for lower electronic states. rev-vdW-DF2's also tested for a magnet, and the other methods have spin only where it found one. Free molecules and solids were relaxed in rev-vdW-DF2 too, in cells and meshes of their own, and each method has one cutoff for them and the slab. Atoms count as bonded within 1.22 times the sum of their covalent radii plus 0.1 Å, and hollows of different stacking aren't told apart. Wavenumbers are with the slab held still, so by the reduced mass the stretch of a bond to one of its atoms is too low, by up to about half where that atom is much the lighter.", "search": "The learned potential PET-MAD relaxed 112 starts, which were made by docking it at random sites. It then tried 64 changes to the lowest. Another learned potential relaxed 144 more starts. DFT relaxed 2 of the proposed structures.", "known_errors": ["Against 9 binding energies of H, O and small molecules on Ru, Rh and Ir, derived from measurements, the mean absolute error was 0.33 eV (29% of the mean size) in rev-vdW-DF2, 0.49 (43%) in r²SCAN+rVV10, 0.33 (29%) in optB88-vdW and 0.29 (25%) in RPBE. In rev-vdW-DF2, all of them were too strong. RPBE's error is mostly that of NH₃ and two alkanes, which it binds too weakly or not at all. In rev-vdW-DF2, 7 differences between them of over 0.2 eV (0.61 on average) were 25% off, and 100% had the right sign. So rev-vdW-DF2 missed our pass mark (0.2 eV and 25%, with differences under 50% off and 85% right in sign). Trends between faces are barely tested. No measured case had a halogen, a precursor or a large ligand, or was on Mo or a compound.", "In all 26 whole reactions that were checked against tabulated enthalpies (of metal halides, carbonyls and RuO₄), all four methods put the way from the gaseous precursor to the film too far uphill, by a mean 1.6 to 1.9 eV a molecule (47% to 57% of the mean size). Their spread doesn't show this error, and how it's shared among the steps is unknown.", "A random 75 early fragments were searched again, about three times as hard and from another seed. In rev-vdW-DF2 that found a state over 0.1 eV lower (3% of a mean formation energy) in 6 of them, by at most 0.8 eV. The larger ones among them had had about 50 to 65 starts on PET-MAD, where later ones have 112."], "first_starts_that_became_something_else_on_PET-MAD": {"AlCl2* + H*": 10, "AlCl* + Cl* + H*": 2, "AlHCl* + Cl*": 2}, "adsorption_energy_eV": {"reaction": "AlHCl2(g) → AlHCl2*", "rev-vdW-DF2": -2.52, "r²SCAN+rVV10": -2.74, "optB88-vdW": -2.53, "RPBE": -1.84, "range": "0.90 eV, 37% of their mean size (0.22 eV without RPBE)", "signs": "agree"}, "formation_energy_eV": {"reaction": "Al(solid) + 2 HCl(g) → AlHCl2* + 0.5 H2(g)", "rev-vdW-DF2": -4.19, "r²SCAN+rVV10": -4.42, "optB88-vdW": -4.44, "RPBE": -3.46, "range": "0.98 eV, 24% of their mean size (0.25 eV without RPBE)", "signs": "agree"}, "desorption": {"about": "Whole, by detailed balance with an ideal gas, assuming that every collision sticks with no barrier, on 15 sites a nm². It may react sooner. The adsorbate's atoms vibrate harmonically on a rigid slab, with imaginary modes and those under 50 cm⁻¹ raised to that, which understates the entropy of what is loosely bound.", "°C": [200, 300, 400], "rev-vdW-DF2_zero_point_change_on_adsorbing_eV": 0.05, "free_energy_of_adsorption_at_10_Pa_eV": {"rev-vdW-DF2": [-1.16, -0.89, -0.63], "r²SCAN+rVV10": [-1.38, -1.11, -0.84], "optB88-vdW": [-1.16, -0.89, -0.63], "RPBE": [-0.48, -0.21, 0.06]}, "log10_rate_constant_per_s": {"rev-vdW-DF2": [-8.5, -4.0, -0.9], "r²SCAN+rVV10": [-10.8, -5.9, -2.5], "optB88-vdW": [-8.5, -4.0, -0.9], "RPBE": [-1.2, 2.0, 4.3], "range": [9.6, 7.9, 6.8], "range_without_RPBE": [2.3, 1.9, 1.6]}}, "in_rev-vdW-DF2": {"bonded": "Al to 4 Al and 1 Ru; Cl to 1 Al (×2); H to 1 Al", "bonds_to_the_slab_Å": {"Al1–Ru(s)": [2.49], "Al1–Al(s)": [2.52, 2.76, 2.76, 3.02], "Cl2–Al(s)": [2.62], "Cl3–Al(s)": [2.62], "H4–Al(s)": [1.78]}, "own_bonds_Å": {"Al1–Cl2": 2.22, "Al1–Cl3": 2.22, "Al1–H4": 1.73}, "bader_charge_e": -0.46, "bader_charges_e": {"Al1": 2.11, "Cl2": -0.86, "Cl3": -0.86, "H4": -0.84}, "work_function_eV": {"clean": 3.36, "with_it": 3.93}, "d_band_centre_of_the_bonded_atoms_when_clean_eV": -1.24, "largest_move_of_a_slab_atom_Å": 0.42, "wavenumbers_cm-1": "57 81 94 117 152 208 251 409 444 686 1214 1351", "poses_and_their_eV_above_it_on_the_structures_mesh": [["Al to 4 Al and 1 Ru; Cl to 1 Al (×2); H to 1 Al", 0.0], ["Al to 4 Al and 1 Ru; Cl to 1 Al (×2)", 0.3]], "structure_Å": "Al1 0.00 0.00 1.64; Cl2 -0.86 1.75 2.70; Cl3 -0.12 -1.95 2.70; H4 1.68 0.33 1.89; Ru(s) -0.29 -0.06 -0.84; Al(s) -0.77 2.17 0.11; Al(s) 1.99 0.40 0.13; Al(s) -2.50 -0.50 0.01; Al(s) 0.11 -2.30 0.11"}, "run_times": ["a search for a fragment's poses with the learned potential PET-MAD (88 atoms): 419 s on 16 vCPUs (AMD EPYC).", "relaxations with a learned potential, and not DFT (88 atoms): 17 s on one shared H100.", "rev-vdW-DF2 relaxation of a slab, 3 runs (84 to 88 atoms): 28 to 81 s each on 16 vCPUs (AMD EPYC).", "rev-vdW-DF2 single point on a slab, with a search for lower electronic states, 3 runs (84 to 88 atoms): 19 to 304 s each on 16 vCPUs (AMD EPYC).", "r²SCAN+rVV10 single point on a slab, with a search for lower electronic states, 2 runs (84 to 88 atoms): 89 to 153 s each on 16 vCPUs (AMD EPYC).", "optB88-vdW single point on a slab, with a search for lower electronic states, 2 runs (84 to 88 atoms): 42 to 66 s each on 16 vCPUs (AMD EPYC).", "RPBE single point on a slab, with a search for lower electronic states, 2 runs (84 to 88 atoms): 21 to 42 s each on 16 vCPUs (AMD EPYC).", "rev-vdW-DF2 force constants of an adsorbate by finite differences in the DFT code (88 atoms): 409 s on 16 vCPUs (AMD EPYC)."]}